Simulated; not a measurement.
{"formula": "CaGaGe", "space_group": "P6_3/mmc", "property": "phonon-limited electrical resistivity", "method": {"name": "Harmonic phonons and their coupling to the electrons by linear response in r²SCAN, without spin–orbit coupling, and then the Boltzmann equation, whose result our own script scales to the converged plasma energy", "program": "dft", "known_error": "In our tests it gave 0.35 to 1.6 times the measured resistivities of 37 compounds, and typically 0.85 times."}, "notes": ["The mesh of phonons stands for a supercell 13 Å wide. The electrons' smearing of 0.4 eV, with which the phonons were calculated, can hide a weak charge-density wave. For the sums over the Fermi surface, the phonons and their coupling were interpolated onto a much denser mesh.", "The resistivity that is given without an axis is the inverse of the conductivity's mean over directions, the mean free path is a mean too, and the plasma energy a root mean square.", "In our tests on 20 superconductors, λ in r²SCAN was typically 1.5 times the value inferred from experiment."], "caution": "Some of these results are doubtful; see the notes after them.", "values": {"resistivity_300K_microohm_cm": 110, "resistivity_by_axis_300K_microohm_cm": {"a": 140, "c": 76}, "resistivity_rise_300K_percent_per_K": 0.35, "resistivity_77K_microohm_cm": 22, "resistivity_of_8nm_wire_along_best_of_three_axes_300K_microohm_cm": 99, "current_weighted_mean_free_path_300K_nm": 6.4, "drude_lifetime_300K_fs": 8.8, "electronic_thermal_conductivity_by_wiedemann_franz_300K_W_per_m_K": 6.6, "plasma_energy_eV": 2.2, "plasma_energy_by_axis_eV": {"a": 1.8, "c": 2.9}, "root_mean_square_fermi_speed_1e6_m_per_s": 0.41, "states_of_both_spins_at_fermi_level_per_eV_per_atom": 0.26, "electron_phonon_coupling_lambda": 0.84, "transport_electron_phonon_coupling": 0.62, "phonon_energy_below_which_half_of_the_transport_coupling_lies_meV": 7.2, "phonon_energy_below_which_half_of_the_resistivity_at_77K_lies_meV": 6.5}, "structure": {"cell": {"a": 4.186, "c": 17.503}, "sites": [["Ca", "2a", 0, 0, 0], ["Ca", "2b", 0, 0, 0.25], ["Ga", "4f", "1/3", "2/3", 0.152], ["Ge", "4f", "1/3", "2/3", 0.6113]], "relaxed_in": "r²SCAN", "starting_structure": "a measured one from the Crystallography Open Database"}, "ground_state": {"method": "r²SCAN", "program": "dft", "energy_above_hull_meV_per_atom": 0, "magnetic_order": "none"}, "notes_on_the_results": {"notes": ["The density of states is averaged over much less than 0.1 eV, and a mean over that range differs from it.", "In μΩ cm, the resistivity is 1207 times the transport coupling, λ_tr, over the square of the plasma energy in eV, times 0.98 for how fully 300 K excites the phonons, and times 0.76 for the rest: the current favours the states that scatter least, and the bands change within kT of the Fermi level. The rise with temperature and the value at 77 K are by Ziman's formula, which at 77 K lay 10 to 80% above the full Boltzmann equation in our tests.", "The wire is a square one along c, the best of three directions at right angles, whose walls scatter every electron diffusely. Wires in other directions may differ: in our two tests on cubic metals, they gave up to 7% more in NiAl, and about twice as much in ReO₃.", "The mean free path isn't scaled to the converged plasma energy, and its convergence with the mesh for the Fermi surface wasn't checked. With an eighth of the points on the mesh for the Fermi surface, the resistivity comes out 3% higher, and changes by up to 4% along single directions, and the wire's differs by 3%. The density of states on the mesh for the Fermi surface is 4% above the converged one, so λ is probably about as much too high. The figure that is given for the states at the Fermi level is the converged one, and not the mesh's. The phonons' own mesh wasn't refined. The phonons were calculated directly at none of the wavevectors that would double the primitive cell, so an instability there could be missed.", "The remaining notes are on the crystal's structure and ground state.", "Learned potentials relaxed some other structures of this formula and put them higher, and DFT didn't calculate them, so one may still be lower."]}, "run_times": {"this_property": ["r²SCAN single point, 2 runs (12 atoms): 7 s (72 k-points) and 14 s (432 k-points) on 4 vCPUs (AMD EPYC).", "r²SCAN relaxation (12 atoms, 243 k-points, 2 steps): 9 s on 16 vCPUs (AMD EPYC).", "r²SCAN DFPT electron–phonon coupling with its ground state, Boltzmann resistivity and Eliashberg equations (12 atoms, 243 k-points, 9-point q-mesh, 4,608-point fine k- and q-mesh): 56 min on 60 vCPUs (Intel Xeon).", "Together these used 56 vCPU-hours."]}}